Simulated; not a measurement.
{"formula": "Tl5BrF4", "space_group": "C2/m", "property": "effective masses", "method": {"name": "r²SCAN+rVV10 without spin–orbit coupling or phonons, as the bare bands' conductivity masses, averaged over each edge's carriers at 300 K", "program": "The DFT code and BoltzTraP2 26.3.1", "known_error": "Without spin–orbit coupling, masses in compounds of Tl, Pb, Bi, Po or At can be far off, and in our tests on two lead chalcogenides were about four times the measured ones or more."}, "notes": ["A carrier's mass is the harmonic mean over directions.", "The distance to the next band is the least at one k-point, among the states within 0.1 eV of the edge.", "Spin–orbit coupling on its heavy atoms can change the masses markedly.", "Coordinates of k are in the reciprocal axes of the conventional cell.", "The remaining notes are on the crystal's structure and ground state.", "Without spin–orbit coupling, the gap in r²SCAN+rVV10 of a halide of Tl or Pb is typically about 10% too narrow.", "With spin–orbit coupling a gap in r²SCAN+rVV10 is usually too narrow, so it needn't be nearer the real one than the gap without."], "values": {"electron_mass_mₑ": 0.32, "electron_masses_by_direction_mₑ": {"along b": 0.27, "at 14° from [101]": 0.29, "along [10−1]": 0.46}, "electron_density_of_states_mass_mₑ": 0.55, "effective_density_of_conduction_states_at_300_K_per_cm3": 1e+19, "conduction_bottom_at": "zone-boundary point k = (0.5, 0.5, −0.5)", "distance_to_the_next_conduction_band_eV": 1.4, "hole_mass_mₑ": 0.87, "hole_masses_by_direction_mₑ": {"at 5° from [10−1]": 0.57, "along b": 0.84, "at 19° from [101]": 1.9}, "hole_density_of_states_mass_mₑ": 0.94, "effective_density_of_valence_states_at_300_K_per_cm3": 2.3e+19, "valence_top_at": "Γ", "distance_to_the_next_valence_band_eV": 0.8}, "structure": {"cell": {"a": 12.84, "b": 3.937, "c": 10.35, "beta": 117.66}, "sites": [["Tl", "2a", 0, 0, 0], ["Tl", "4i", 0.1943, 0, 0.8285], ["Tl", "4i", 0.3625, 0, 0.6266], ["Br", "2c", 0, 0, 0.5], ["F", "4i", 0.2047, 0, 0.2494], ["F", "4i", 0.4477, 0, 0.1501]], "relaxed_in": "r²SCAN+rVV10", "starting_structure": "a calculated one from the Alexandria database"}, "ground_state": {"method": "r²SCAN+rVV10", "program": "dft", "energy_above_hull_meV_per_atom": 61, "magnetic_order": "none"}, "run_times": {"this_property": ["r²SCAN+rVV10 single point with band energies, 5 runs (10 atoms, 36 k-points): from 5 s (bands at 85 k-points) to 22 s (bands at 320 k-points) on 16 vCPUs, summing to 61 s.", "BoltzTraP2, band interpolation and Boltzmann transport (10 atoms, 2 bands, 605 irreducible k-points): 6 s on 4 vCPUs (AMD EPYC).", "Together these used 17 vCPU-minutes."]}}